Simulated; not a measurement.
{"material": "amorphous Ti₃₉Al₃₂Zr₂₉ oxide", "family": "amorphous high-κ oxides", "design": {"base": "Ti", "second": "Zr", "second_percent": 29, "third": "Al", "third_percent": 32, "fourth": null, "fourth_percent": 0, "nitrogen": 0}, "nominal_atomic_percent": {"Al": 11.27, "O": 64.79, "Ti": 13.73, "Zr": 10.21}, "method": "One cell of this glass, which learned potentials quenched from the melt and DFT then relaxed. One cell's values scatter about the glass's. Springs kept the hot anions from pairing. So fast a quench leaves more disorder than a real glass has, and the composition may really crystallise or unmix. VASP then calculated the cells in r²SCAN+rVV10 at one k-point, without spin. A cell counts as relaxed if no force is over 0.15 eV/Å. A learned potential proposes how the ions follow a strain or a field, and directions in which it slides are pinned. That can leave one cell's modulus a fifth too high. The moduli are Voigt's averages, an upper bound. Neighbours are counted within 1.32 times the cation's usual distance to its three nearest anions, and their means are over the cations. The mean bond length averages each kind of bond's median. The formation energy is from the elements' crystals and molecules, whose runs had their own cutoff and k-meshes, with no correction. The electrons' responses are plain r²SCAN's. The spectrum is of independent electrons on a finer mesh, with the empty bands raised by HSE06's shift. Tauc's line is fitted where α is 30,000 to 200,000 per cm, and no gap is given where it ends well below the cells' lowest transitions. The index is at 633 nm, from ε∞ in a finite field, with that spectrum's dispersion.", "check_against_measurements": {"summary": "Against measurements on dense films and bulk glasses of oxides and oxynitrides, this method's mean error, and its root-mean-square error in a change, were: density 1% low and 5% (45 cases); Young's modulus 18% low and 21% (29 cases); index 1% high and 3% (34 cases); dielectric constant κ 3% low and 37% (76 cases); Tauc gap 13% low and 23% (31 cases, and 1 with no value). Over amorphous materials of all sorts, they were 1% high and 2% for 50 bond lengths, and 1% high and 13% for 53 coordination numbers. No formation energy or thermal conductivity was compared.", "properties": {"density": {"bar": "met", "least_change_taken_as_resolved": "12%"}, "Young's modulus": {"bar": "missed, with an error in a change of 21% (23% among films), against a bar of 11% and 64% for predicting no change", "least_change_taken_as_resolved": "26%"}, "refractive index": {"bar": "missed, with an error in a change of 4.1% among films, against a bar of 3.5% and 19% for predicting no change", "least_change_taken_as_resolved": "7%"}, "dielectric constant κ": {"bar": "missed, with an error in a change of 37% (45% among films), against a bar of 15% and 90% for predicting no change", "least_change_taken_as_resolved": "57%"}, "Tauc gap": {"bar": "missed, with an error in a change of 23%, against a bar of 9% and 39% for predicting no change", "least_change_taken_as_resolved": "26%"}, "mean bond length": {"bar": "missed, with an error in a change of 2.7% among films, against a bar of 2% and 22% for predicting no change", "least_change_taken_as_resolved": "4%"}, "mean coordination number": {"bar": "missed, with an error in a change of 13% (15% among films), against a bar of 10% and 69% for predicting no change", "least_change_taken_as_resolved": "17%"}}}, "atoms_in_the_cell": {"Al": 12, "O": 66, "Ti": 14, "Zr": 10}, "density_g_per_cm3": 4.172, "youngs_modulus_gpa": 144.752, "mean_coordination": 5.5, "mean_bond_length_angstrom": 1.97, "formation_energy_ev_per_atom": -3.374, "static_dielectric_constant": 18.907, "refractive_index": 2.123, "tauc_gap_ev": 4.264, "bulk_modulus_gpa": 119.965, "shear_modulus_gpa": 55.721, "electronic_dielectric_constant": 4.316, "hse06_gap_between_levels_at_gamma_ev": 4.158, "failures": [], "structure_from_the_learned_potential": {"cubic_cell_side_angstrom": 10.562, "positions_angstrom": {"Al": [[3.098, 8.07, 6.265], [1.142, 6.372, 5.061], [2.757, 4.154, 4.013], [9.403, 2.396, 1.589], [2.489, 9.474, 8.414], [5.782, 0.997, 8.03], [5.364, 8.507, 8.342], [4.735, 2.411, 5.587], [0.562, 5.126, 0.279], [9.976, 6.289, 7.78], [3.479, 7.161, 3.545], [1.891, 5.948, 8.131]], "O": [[0.755, 0.099, 5.615], [9.7, 7.96, 7.19], [4.888, 7.836, 6.693], [6.493, 8.79, 3.241], [1.261, 1.031, 0.841], [3.024, 6.402, 5.451], [7.794, 0.585, 3.63], [5.207, 6.855, 4.301], [4.615, 2.168, 7.308], [4.065, 4.025, 5.236], [4.808, 7.478, 9.732], [4.191, 0.23, 1.163], [4.161, 9.767, 9.006], [8.758, 8.147, 2.042], [5.491, 1.769, 9.567], [1.1, 4.632, 4.362], [2.493, 7.623, 7.943], [4.922, 4.744, 10.389], [9.3, 0.259, 8.975], [3.439, 2.737, 0.26], [0.811, 2.644, 6.133], [0.758, 5.837, 6.742], [5.919, 10.456, 5.554], [1.655, 7.239, 3.374], [6.983, 3.949, 8.702], [6.545, 5.011, 5.564], [10.321, 6.363, 1.328], [2.878, 3.008, 2.671], [8.501, 5.571, 7.224], [2.267, 5.151, 0.627], [4.279, 7.705, 1.985], [6.874, 7.062, 0.712], [9.039, 2.06, 5.645], [2.146, 0.234, 3.107], [1.35, 8.223, 5.653], [7.22, 1.644, 7.237], [3.331, 5.422, 2.989], [8.935, 10.253, 6.42], [9.475, 0.5, 1.427], [7.014, 7.579, 8.507], [7.363, 8.134, 5.696], [3.673, 8.827, 4.535], [7.565, 6.042, 3.356], [10.008, 7.085, 4.553], [9.419, 3.013, 8.155], [7.943, 2.332, 0.291], [9.371, 8.432, 9.934], [6.453, 2.559, 5.047], [9.987, 9.49, 3.747], [3.573, 1.358, 4.89], [2.611, 4.397, 8.396], [0.625, 9.131, 1.626], [8.397, 5.483, 10.096], [6.933, 10.197, 0.978], [10.177, 3.604, 0.402], [8.395, 3.378, 2.625], [3.032, 9.848, 6.733], [0.411, 5.926, 9.225], [1.996, 8.996, 10.143], [5.023, 5.319, 7.73], [5.639, 2.641, 2.297], [8.997, 4.384, 5.071], [10.562, 2.095, 3.129], [5.567, 5.176, 2.161], [1.149, 0.134, 8.463], [6.445, 9.94, 8.161]], "Ti": [[8.747, 7.119, 0.489], [2.64, 10.464, 5.018], [6.133, 6.867, 2.454], [7.512, 0.836, 5.413], [3.714, 4.443, 1.377], [8.575, 3.578, 9.696], [2.851, 1.504, 1.551], [4.83, 5.707, 5.974], [7.891, 9.794, 2.409], [0.371, 0.246, 2.755], [10.412, 3.193, 4.73], [0.073, 7.758, 2.651], [5.762, 8.703, 4.985], [10.317, 9.005, 5.577]], "Zr": [[6.038, 1.422, 0.834], [10.321, 1.235, 7.212], [0.195, 10.147, 10.31], [8.33, 9.192, 8.18], [3.844, 8.841, 0.352], [4.223, 3.505, 8.933], [6.788, 3.964, 3.396], [6.348, 5.914, 9.452], [7.84, 3.566, 6.709], [8.226, 6.384, 5.268]]}}, "structure_relaxed_by_dft": {"cubic_cell_side_angstrom": 10.564, "positions_angstrom": {"Al": [[3.094, 8.07, 6.268], [1.138, 6.378, 5.06], [2.757, 4.159, 4.017], [9.396, 2.409, 1.602], [2.485, 9.475, 8.418], [5.796, 1.003, 8.039], [5.368, 8.502, 8.35], [4.733, 2.416, 5.587], [0.562, 5.129, 0.284], [9.975, 6.291, 7.792], [3.484, 7.167, 3.54], [1.891, 5.95, 8.131]], "O": [[0.757, 0.091, 5.614], [9.702, 7.958, 7.179], [4.887, 7.836, 6.695], [6.513, 8.786, 3.251], [1.271, 1.031, 0.844], [3.022, 6.402, 5.452], [7.804, 0.585, 3.627], [5.201, 6.861, 4.299], [4.621, 2.157, 7.306], [4.074, 4.03, 5.227], [4.818, 7.476, 9.744], [4.193, 0.228, 1.161], [4.16, 9.753, 9.015], [8.76, 8.142, 2.037], [5.503, 1.764, 9.577], [1.102, 4.646, 4.363], [2.493, 7.623, 7.944], [4.925, 4.734, 10.385], [9.298, 0.256, 8.954], [3.451, 2.73, 0.263], [0.822, 2.646, 6.116], [0.75, 5.849, 6.744], [5.924, 10.458, 5.523], [1.66, 7.242, 3.369], [6.993, 3.932, 8.694], [6.545, 5.018, 5.575], [10.321, 6.365, 1.326], [2.873, 3.016, 2.676], [8.492, 5.582, 7.245], [2.27, 5.146, 0.623], [4.296, 7.708, 1.988], [6.878, 7.058, 0.713], [9.043, 2.064, 5.638], [2.14, 0.235, 3.116], [1.35, 8.222, 5.655], [7.226, 1.634, 7.228], [3.34, 5.426, 2.994], [8.935, 10.25, 6.395], [9.48, 0.511, 1.428], [7.017, 7.583, 8.518], [7.365, 8.132, 5.728], [3.672, 8.826, 4.539], [7.556, 6.046, 3.375], [10.009, 7.097, 4.54], [9.425, 3.01, 8.157], [7.941, 2.34, 0.311], [9.369, 8.429, 9.918], [6.448, 2.566, 5.049], [9.985, 9.491, 3.739], [3.575, 1.363, 4.885], [2.611, 4.399, 8.391], [0.621, 9.143, 1.626], [8.386, 5.477, 10.102], [6.933, 10.191, 0.983], [10.177, 3.612, 0.423], [8.385, 3.383, 2.646], [3.025, 9.847, 6.735], [0.41, 5.921, 9.23], [1.984, 9.002, 10.144], [5.027, 5.314, 7.734], [5.615, 2.645, 2.308], [9.019, 4.404, 5.1], [10.556, 2.097, 3.124], [5.572, 5.18, 2.152], [1.156, 0.143, 8.46], [6.436, 9.94, 8.138]], "Ti": [[8.749, 7.118, 0.477], [2.649, 10.463, 5.017], [6.144, 6.874, 2.449], [7.516, 0.842, 5.411], [3.721, 4.45, 1.383], [8.575, 3.573, 9.699], [2.861, 1.509, 1.556], [4.836, 5.71, 5.982], [7.903, 9.793, 2.409], [0.369, 0.249, 2.756], [10.41, 3.201, 4.727], [0.071, 7.759, 2.645], [5.775, 8.698, 4.991], [10.313, 9.004, 5.569]], "Zr": [[6.043, 1.421, 0.848], [10.333, 1.23, 7.202], [0.193, 10.157, 10.304], [8.323, 9.19, 8.164], [3.837, 8.846, 0.355], [4.209, 3.488, 8.939], [6.766, 3.971, 3.399], [6.342, 5.915, 9.45], [7.843, 3.569, 6.72], [8.238, 6.381, 5.287]]}}, "run_times": ["melt and quench on the learned potential PET-MAD-S 1.6 (with VASP's single points, to correct its pressure), 6 runs (97 to 102 atoms): 5,537 to 5,859 s each on 4 vCPUs (Intel Xeon).", "r²SCAN+rVV10 relaxation in VASP, 6 runs (97 to 102 atoms): 265 to 3,418 s each on 16 vCPUs (AMD EPYC, Intel Xeon).", "r²SCAN response to a field in VASP, 4 runs (97 to 102 atoms): 903 to 1,820 s each on 16 vCPUs (AMD EPYC).", "r²SCAN+rVV10 force constants in VASP, 4 runs (97 to 102 atoms): 483 to 745 s each on 16 vCPUs (AMD EPYC).", "r²SCAN+rVV10 elastic constants in VASP, 6 runs (97 to 102 atoms): 744 to 1,177 s each on 16 vCPUs (AMD EPYC, Intel Xeon).", "HSE06 levels in VASP, 4 runs (97 to 102 atoms): 93 to 261 s each on 16 vCPUs (AMD EPYC).", "r²SCAN optical spectrum in VASP, 4 runs (97 to 102 atoms): 427 to 773 s each on 16 vCPUs (AMD EPYC, Intel Xeon)."]}